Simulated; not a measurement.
{"formula": "Ba2NiMoO6", "space_group": "Fm-3m", "property": "a calculation that gave no result", "of": {"calculation": "a search for hops in a learned potential", "settings": {"ion": "O", "by": "interstitial"}}, "method": {"name": "a search for hops in a learned potential, for the crystal as relaxed in r²SCAN+U (U = 2.4 eV on Ni and 2.7 eV on Mo)", "program": "UPET 0.3.1, and the DFT code"}, "notes": ["The remaining notes are on the crystal's structure and ground state.", "In our tests on oxides of divalent Mn or Ni, the gap in r²SCAN with a U was mostly too narrow, by up to 1.8 eV.", "r²SCAN+U can choose the wrong magnetic order, or give one to a crystal that really has none."], "structure": {"cell": {"a": 8.068}, "sites": [["Ba", "8c", 0.25, 0.25, 0.25], ["Ni", "4a", 0, 0, 0], ["Mo", "4b", 0.5, 0.5, 0.5], ["O", "24e", 0.2613, 0, 0]], "relaxed_in": "r²SCAN+U (U = 2.4 eV on Ni and 2.7 eV on Mo)", "starting_structure": "a measured one from the Crystallography Open Database"}, "ground_state": {"method": "r²SCAN+U", "program": "dft", "energy_above_hull_meV_per_atom": 0, "magnetic_order": "antiferromagnetic"}, "notes_on_the_results": {"notes": ["No barrier is given for interstitial O, since the learned potential PET-OMat lets the extra O bond to another, as a neutral atom would and an ion wouldn't, so it may have missed the ion's own hops. So DFT had no sound path to calculate. The search ran in the learned potential PET-OMat, in a supercell of 80 atoms that repeats every 11.4 Å, with the crystal's lattice held. The interstitial and its saddles were then relaxed again in a cell of 320 atoms (16.1 Å), whose energies are given. The potential has no notion of charge. The interstitial can rest in several forms. Form A is at (0.00, 0.08, 0.30), with 1 Mo at 1.99 Å and 1 O at 1.43 Å. Form B, which is 0.01 eV higher, is at (0.00, 0.30, 0.44), with 1 Ni at 1.90 Å and 1 O at 1.43 Å. Energies are counted from the interstitial's lowest form. The interstitial's lowest hops are one from form A to form B, of 0.73 Å, with its saddle at 0.21 eV; one from form B to form B, of 0.71 Å along ⟨110⟩, at 0.37 eV; one from form A to form A, of 0.73 Å, at 0.37 eV; another from form A to form A, of 0.73 Å, at 0.37 eV; one from form A to form B, of 2.80 Å, at 0.61 eV. Of 28 candidate hops, 21 were followed to a saddle. The search dropped 6 of the 28 beforehand, for lying over about 5 eV halfway or for sliding to another resting place. As the potential relaxes them, without DFT, the hops that it followed to a saddle cross the crystal in all three directions at 0.97 eV. That figure doesn't count as a value. As the potential relaxes it, a form of the interstitial has equivalent places 0.7 Å apart, which the search counts as one. No saddle was sought for the step between them, so if the path needs that step, the barrier may be higher. Every barrier, place, length and energy here, but the perfect crystal's, comes from structures that the learned potential relaxed and DFT didn't. In the supercell the potential has 0.96 eV for the saddle that limits its own easiest path, and on the same structures, with no atom moved, a second potential, MACE-MPA-0, has 1.02 eV."]}, "run_times": {"this_calculation": ["The learned potential PET-OMat, relaxations and nudged elastic bands for an interstitial's hops, then single points of the smaller cell in MACE-MPA-0 (81 atoms, at least 21 paths, minima and saddles relaxed again with 321 atoms): 4.0 h on 16 vCPUs (AMD EPYC)."]}}